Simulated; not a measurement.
{"formula": "Fe3Al2B2", "space_group": "Cmmm", "property": "magnetic ground state among collinear orders", "method": {"name": "r²SCAN", "program": "dft", "known_error": "On metals of V to Ni other than oxides and halides in our tests, it told rightly whether a magnet has a net moment or is an antiferromagnet in 82 of 96, made strong magnets' net moments 14% too large on average, and gave moments to 13 of 22 that have no magnetic order. Its competing phases and elements may have used one too. Put on one zero, their energies agreed within 0.13 meV per atom in nine of ten, but about one magnetic run in fifty ended in another state."}, "notes": ["The moments are spins alone, and a site's is that within a sphere whose radius is about 0.4 of its atom's shortest bond.", "A label such as Fe1 counts that element's sites, in the structure's order.", "r²SCAN puts the magnetic metals Cr, Fe and Co too low in energy beside many of their compounds, so one that has been made can seem unstable, most of all where that element is among its competing phases.", "Plain r²SCAN's moments in the antiferromagnetic metals that we tested were about right where the measured ones are large, but 1 to 2 μB too high where those are about 2 μB or less. Plain r²SCAN also gives moments, small or large, to many metals that have no magnetic order."], "caution": "Some of these results are doubtful; see the notes after them.", "structure": {"cell": {"a": 2.891, "b": 17.133, "c": 2.828}, "sites": [["Fe", "2a", 0, 0, 0], ["Fe", "4i", 0, 0.1844, 0], ["Al", "4j", 0, 0.4146, 0.5], ["B", "4j", 0, 0.2789, 0.5]], "relaxed_in": "r²SCAN", "starting_structure": "a calculated one, made by putting other elements into a structure from the Materials Project or the Crystallography Open Database and relaxing it with the learned potential PET-OMat"}, "values": {"magnetic_order": "antiferromagnetic", "kind_of_order_is_decided_in_this_method": false, "net_moment_μB_per_formula_unit": 0.0, "site_moments_μB": {"Fe1": [1.55, -1.55], "Fe2": [1.78, -1.78]}, "list_of_orders": [{"order": "the ground state's order (spins opposed in none of the Fe2–Fe2 pairs at 2.67 Å, all of the Fe1–Fe1 pairs at 2.83 Å and none of the Fe1–Fe2 pairs at 3.16 Å)", "energy_meV_per_magnetic_atom": -23}, {"order": "parallel spins", "energy_meV_per_magnetic_atom": 0}, {"order": "spins opposed in none of the Fe2–Fe2 pairs at 2.67 Å, none of the Fe1–Fe1 pairs at 2.83 Å and all of the Fe1–Fe2 pairs at 3.16 Å (0.9 to 1.6 μB on Fe)", "energy_meV_per_magnetic_atom": 23}, {"order": "spins opposed in all of the Fe2–Fe2 pairs at 2.67 Å, all of the Fe1–Fe1 pairs at 2.83 Å and none of the Fe1–Fe2 pairs at 3.16 Å", "energy_meV_per_magnetic_atom": 36}]}, "ground_state": {"method": "r²SCAN", "program": "dft", "energy_above_hull_meV_per_atom": 29}, "notes_on_the_results": {"notes": ["By their coarse meshes of k-points, the list's energies can be several meV off.", "Another structure of this formula, one from OQMD in space group P2/m, lies 23 meV per atom below the crystal.", "The magnetic order is undecided, since the lowest states are too close to rank with confidence. One of them has a net moment of 4.1 μB per formula unit, and the values are for another. Spins are parallel out to 2.67 Å, and opposed in all of the Fe1–Fe1 pairs at 2.83 Å and in all of the Fe2–Fe2 pairs at 2.83 Å. The spins form alternating (001) layers, 2.8 Å apart.", "This is the lowest state found from 26 collinear starts. The list's distances and energies, per Fe, are from rougher runs with fewer k-points, on one structure close to the final one. With the two compared states relaxed and with the full k-points, this state lies 1.4 meV per Fe below parallel spins. The list leaves out further states, from +30 up."]}}